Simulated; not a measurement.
{"formula": "K3BiPu3S8", "space_group": "R-3m", "property": "magnetic ground state among collinear orders", "method": {"name": "r²SCAN+rVV10", "program": "dft", "known_error": "On compounds of Ce, Yb and the actinides in our tests, it told rightly whether a magnet has a net moment or is an antiferromagnet in 29 of 41, and gave moments to 30 of 43 that have no magnetic order."}, "notes": ["The moments are spins alone, and a site's is that within a sphere whose radius is about 0.4 of its atom's shortest bond.", "A label such as S1 counts that element's sites, in the structure's order.", "The values with spin–orbit coupling rest on a further run, with no atom moved and the spins started along c. All the others leave it out. A small change in an actinide's spin doesn't show that the coupling matters little.", "The polarisation is averaged over about 0.1 eV.", "A partly filled 5f shell has several states in r²SCAN, and a calculation can end in one that is up to 0.1 eV per atom above the lowest, with another gap and another ranking of the magnetic orders.", "The moments on plutonium are the spins alone, without the orbital moment, which opposes the spin and is usually as large or larger. The real moments on plutonium, and their order, may be quite different, or they may vanish. With five 5f electrons plutonium's real moment is about 1 μB at most, and with six it is zero, so a larger spin here doesn't mean a larger real moment.", "r²SCAN+rVV10 can give a metal moments that are too large, or that the real one lacks, and can choose the wrong order."], "caution": "Some of these results are doubtful; see the notes after them.", "values": {"magnetic_order": "ferromagnetic", "kind_of_order_is_decided_in_this_method": false, "net_moment_μB_per_formula_unit": 14.0, "magnetisation_T": 0.39, "site_moments_μB": {"Pu": 4.51, "S1": -0.08, "S2": -0.06}, "spin_polarisation_at_fermi_level_percent": 100, "whole_band_gap_of_the_insulating_spin_eV": 2.69, "with_spin_orbit": {"sizes_of_spin_moments_μB": {"Pu": 4.32}, "net_spin_moment_μB_per_formula_unit": 13.54}, "without_it_on_the_same_k_points": {"sizes_of_spin_moments_μB": {"Pu": 4.51}, "net_spin_moment_μB_per_formula_unit": 14.0}, "list_of_orders": [{"order": "parallel spins", "energy_meV_per_magnetic_atom": 0}, {"order": "spins opposed in none of the Pu–Pu pairs at 4.09 Å and all at 7.64 Å", "energy_meV_per_magnetic_atom": 0.0}, {"order": "spins opposed in 1/3 of the Pu–Pu pairs at 4.09 Å and 5/6 at 7.64 Å", "energy_meV_per_magnetic_atom": 21}, {"order": "spins opposed in 1/3 of the Pu–Pu pairs at 4.09 Å and 2/3 at 7.64 Å", "energy_meV_per_magnetic_atom": 21}]}, "structure": {"cell": {"a": 8.174, "c": 21.794}, "sites": [["K", "9d", 0.5, 0, 0.5], ["Bi", "3a", 0, 0, 0], ["Pu", "9e", 0.5, 0, 0], ["S", "6c", 0, 0, 0.2648], ["S", "18h", 0.1639, 0.8361, 0.5994]], "relaxed_in": "r²SCAN+rVV10", "starting_structure": "a calculated one from the Alexandria database"}, "ground_state": {"method": "r²SCAN+rVV10", "program": "dft", "energy_above_hull_meV_per_atom": 8}, "notes_on_the_results": {"notes": ["By their coarse meshes of k-points, the list's energies can be several meV off.", "The magnetic order is undecided, since the lowest states are too close to rank with confidence. One of them has opposed spins and no net moment, and the values are for another.", "This is the lowest state found from seven collinear starts. The list's distances and energies, per Pu, are from rougher runs with fewer k-points, on the structure relaxed from parallel spins. With the full k-points, and relaxed only where that promised a gain, the best other state lies within 0.1 meV per Pu of it. The list leaves out further states, from +32 up.", "The ground state's Fermi level lies less than 0.1 eV below a gap of about 0.4 eV, with 1 hole between them for every 15 atoms. It is a half-metal, with its gap in the minority spin. r²SCAN puts the filled 5f levels of plutonium too high and the empty ones too low, which can close a gap, and then makes its magnetic order and spin polarisation unreliable.", "Spin–orbit coupling takes the ground state's density of states at the Fermi level from 0.59 to 0.73 per eV per atom."]}}